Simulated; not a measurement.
{"formula": "Rb3CdBr5", "space_group": "I4/mcm", "property": "refractive index and optical absorption", "method": {"name": "r²SCAN+rVV10 by independent particles, moved to HSE06's gap, without excitons, local fields, phonons or spin–orbit coupling", "program": "dft", "known_error": "In our tests on 54 crystals with direct gaps over 1.2 eV, it missed the refractive index measured below the gap by 3% on average, while Abbe numbers were about a quarter too high, and absorption near the edge was often only half the measured."}, "notes": ["The onsets rest on HSE06's gap, which is too narrow in such halides, and leave out excitons, which lower a real edge and so take back part of that error. In our tests on five, that gap lay from 1.5 eV under the measured edge of absorption to 0.3 above it.", "The remaining notes are on the crystal's structure and ground state.", "The gap of a halide in r²SCAN+rVV10 is typically 25 to 35% too narrow, by our tests."], "caution": "Some of these results are doubtful; see the notes after them.", "structure": {"cell": {"a": 8.978, "c": 15.648}, "sites": [["Rb", "4a", 0, 0, 0.25], ["Rb", "8h", 0.1513, 0.6513, 0], ["Cd", "4b", 0, 0.5, 0.25], ["Br", "4c", 0, 0, 0], ["Br", "16l", 0.1594, 0.6594, 0.3528]], "relaxed_in": "r²SCAN+rVV10", "starting_structure": "a calculated one from the Alexandria database"}, "values": {"refractive_index_at_long_wavelengths": 1.73, "electronic_permittivity": 2.99, "refractive_index_at_589_nm": 1.76, "refractive_index_at_589_nm_by_polarisation": {"across c": 1.76, "along c": 1.77}, "birefringence_at_long_wavelengths": 0.013, "birefringence_at_589_nm": 0.015, "abbe_number": 31, "onset_of_direct_absorption_at_1_per_μm_eV": 4.28, "onset_above_band_gap_eV": 0.18, "onset_of_direct_absorption_at_10_per_μm_eV": 5.21, "direct_absorption_at_589_nm_per_μm": 0, "efficiency_of_an_ideal_solar_cell_0.5_μm_thick_by_direct_absorption_percent": 0.0}, "ground_state": {"method": "r²SCAN+rVV10", "program": "dft", "energy_above_hull_meV_per_atom": 28, "magnetic_order": "none"}, "notes_on_the_results": {"notes": ["Every transition is moved up by 0.68 eV, which makes the least direct gap 4.20 eV, as in HSE06. The band gap in HSE06 is 4.10 eV, and without phonons nothing is absorbed between the two.", "The transition across r²SCAN+rVV10's least direct gap, at Γ, is forbidden or nearly so: its Kane energy 2|p|²/m is under 0.01 eV. The first transition at that point whose mean Kane energy is 1 eV or more lies 0.05 eV higher.", "The polarisations' onsets lie close together: their spread, from where one reaches 1 per μm to where all do, is 0.04 eV.", "Up to 11 eV, the mean ε₂, smoothed by 0.1 eV, has peaks of 0.75 at 5.2 eV and 4.9 at 8.3 eV.", "Spin–orbit coupling, which is left out, narrows the band gap by 0.06 eV, and may move the onsets by as much."]}, "run_times": {"this_property": ["HSE06 single point with band energies (18 atoms, 16 k-points, bands at 2 k-points): 31 s on 16 vCPUs (Intel Xeon).", "r²SCAN+rVV10 single point with independent-particle optics (18 atoms, 32 k-points, 190 bands, k·p interpolation between the k-points): 3.0 min on 4 vCPUs (Intel Xeon).", "r²SCAN+rVV10 single point with independent-particle optics (18 atoms, 32 k-points, 1 k-point for the optics, 50 empty bands): 83 s on 4 vCPUs (Intel Xeon).", "Together these used 26 vCPU-minutes."]}}